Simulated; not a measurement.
{"formula": "CsK2Fe3(P2O7)2Cl", "space_group": "P-1", "property": "altermagnetism and spin splitting", "method": {"name": "r²SCAN+U (U = 2.5 eV on Fe)", "program": "dft", "known_error": "Its classing of a given order agreed with a second analysis for all 137 antiferromagnets in our tests, so it is as sure as the calculated order and structure."}, "notes": ["The remaining notes are on the crystal's structure and ground state.", "In our tests on oxides, the gap in r²SCAN with a U missed measured ones by 0.5 eV on average, and was about as often too wide as too narrow.", "r²SCAN+U can choose the wrong magnetic order, or give one to a crystal that really has none."], "structure": {"cell": {"a": 5.331, "b": 7.61, "c": 9.647, "alpha": 79.94, "beta": 76.11, "gamma": 89.6}, "sites": [["Cs", "1a", 0, 0, 0], ["K", "2i", 0.1472, 0.5907, 0.6699], ["Fe", "1e", 0.5, 0.5, 0], ["Fe", "2i", 0.1714, 0.1093, 0.588], ["P", "2i", 0.3671, 0.7107, 0.2988], ["P", "2i", 0.4152, 0.0936, 0.2513], ["O", "2i", 0.0844, 0.6986, 0.3836], ["O", "2i", 0.1713, 0.0866, 0.3763], ["O", "2i", 0.3397, 0.9089, 0.6925], ["O", "2i", 0.4067, 0.9054, 0.1931], ["O", "2i", 0.4192, 0.2315, 0.1203], ["O", "2i", 0.425, 0.5752, 0.2], ["O", "2i", 0.4513, 0.2916, 0.6017], ["Cl", "1c", 0, 0.5, 0]], "relaxed_in": "r²SCAN+U (U = 2.5 eV on Fe)", "starting_structure": "a measured one from the Crystallography Open Database"}, "values": {"is_altermagnet": false, "largest_spin_moment_within_a_sphere_μB": 3.47}, "ground_state": {"method": "r²SCAN+U", "program": "dft", "energy_above_hull_meV_per_atom": 0, "magnetic_order": "antiferromagnetic"}, "notes_on_the_results": {"notes": ["In the calculated order, spins are parallel out to 3.39 Å, and opposed in all of the Fe2–Fe2 pairs at 4.00 Å and in all of the Fe1–Fe1 pairs at 5.33 Å. An element's sites are numbered as they come in the structure. The real crystal's pattern can be another.", "It isn't an altermagnet, since a translation takes one spin's atoms to the other's, which makes the two spins' bands the same at every k-point. None of the orders that were searched is one."]}}